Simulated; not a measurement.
{"title": "the first reaction of I₂ near the Si–Si back bond of (*Si)(*SiH)₂SiI, on Si(110), with one H on each top Si atom", "sort": "an etchant's first reaction at a bond", "process": "chemical etching, by neutral molecules or atoms in a vacuum, with no ions, light or solvent", "equation": "the surface + I₂(g) → I (on a further Si53) + I (on a further Si55), with the surface's Si50–Si55 parted, and Si50–H78 formed", "notation": "A star marks an atom that is bound to the rest of the solid, a dot a dangling bond, and (g) one molecule or atom in the gas.", "surface": "Si(110), with one H on each top Si atom. On the reacting Si atom, I took the place of H.", "molecules": ["I₂, iodine"], "method": {"slab": "The slab was cut from the bulk crystal, with 5 atomic layers and an H-capped back. The lowest layer and its H are held. For this record DFT relaxed all but the 24 held atoms of the slab's 84 (Si₆₀H₂₃I), in a periodic cell of 11.53 by 10.87 Å at 90° (1.25 nm²) that is 27.5 Å high. The cell's sides and the held atoms' places were set beforehand, with our DFT code, another plane-wave PAW code.", "dft": "Plane-wave PAW DFT in VASP 6.6.1, with a cutoff of 500 eV, a 2×2 mesh of k-points shifted from Γ by 0.5 and 0.5 of a step, Gaussian smearing of 0.01 eV and a dipole correction. Each gas is one molecule in a box, at the same cutoff. The PAW datasets are VASP's H_GW, I and Si, whose projectors are applied in real space on slabs. Structures were converged on r²SCAN+rVV10's own forces, to 0.03 eV/Å unless a doubt says otherwise, by our optimiser, in which a learned potential only chooses the next point. Each energy is then a single point from a fresh start, with its total moment held at a whole number. Where a closed shell on a slab had orbitals that polarise easily, or a narrow gap, a start with opposed moments was tried too, and a triplet if that won, if the gap was narrow or, in r²SCAN+rVV10, if one atom had filled and empty levels close together. A molecule with a small gap was tried at other total moments. Other methods began from r²SCAN+rVV10's moments, and on a slab kept an open shell's total. The lowest state is given, and that search can miss a lower one. The values in HSE06-D3(BJ), rev-vdW-DF2 and RPBE are such single points on r²SCAN+rVV10's structures, and not those methods' own minima or saddles. RPBE has no dispersion term, so can put a state that dispersion binds, as it does a large adsorbed molecule, far too high. The values on a finer k-mesh are single points on the same structures. Short launches in RPBE start each run, seed its spins, and print the charges of r²SCAN+rVV10's orbitals, which they then hold still. Their energies and forces, of which VASP can warn, aren't used. HSE06's exact exchange is on VASP's coarser grid (PRECFOCK = Fast), which by an estimate puts about 1% of such cases off by 0.02 to 0.05 eV, or over 10% of a small value.", "search": "Paths were searched with the potential PET-MAD (PET-MAD-S 1.6, learned from r²SCAN without spin), with D3(BJ) added. From 3 choices of reacting atoms it relaxed 112 poses with the bonds half made, tried to climb from 16 of them to saddles, and drove the bonds from 10 other starts, and found 7 paths, repeats included. The choices were of these sorts: end on; side on. 3 of the lowest paths were then tried in DFT. The record gives one that runs downhill from the gas if there is one, and otherwise the lowest, preferring those without side reactions. Each saddle has a negative curvature in DFT, and was followed down on both sides. A lower path, or another reaction altogether, may exist. Any barrier between the gas and the path's start wasn't searched for in DFT. Beside those counts, a second search from 40 new starts, with another learned potential, offered DFT no further path. Paths that begin after some other reaction were refused. That was so for 1 of the first search's tries, so another reaction may come first.", "zero_point_terms": "They are harmonic, from the vibrations of 12 atoms at and around the reacting bonds, with all the others held. DFT's are from central differences of 0.03 Å, which soften the turning of an X–H, so that a free H₂'s or HF's reads up to about 200i cm⁻¹. "}, "known_errors": ["Where 17 saddles from the same search were set against experiments, mostly for small molecules on silicon and metals, r²SCAN+rVV10's energy from the gas was off by 0.38 eV on average (70% of their mean size), and too low in 16. Against seven measured activation energies of eliminations from silanes, halodisilanes and germanes in the gas, r²SCAN+rVV10 with zero-point terms was off by 0.18 eV on average (8%), and missed our mark on the changes between like reactions (0.28 eV off, or about 100% of their mean size). On those molecules ωB97M-V (7%) and CCSD(T) (5%) met our marks. The highest step of one atom's removal didn't predict the measured activation energies of eight whole etches of Si and SiO₂, and missed our mark. Three of those, all by halogens or their atoms, had a stage for which no path to a stable product was found, and the other five were off by 0.8 eV on average (about 80%). These checks, and any counts of repeated searches, are from calculations in our DFT code, another code. The quickest 26 of 28 steps that were searched afresh in both codes had the same sort of outcome, though in one a search found only a part of the path. Their r²SCAN+rVV10 barriers and other energies differed by a mean 0.018 eV (under 2%), and by at most 0.05 eV but for two reaction energies (0.13 and 0.28 eV), whose searches probably found different products. The other 2 weren't compared.", "In a random 44 steps with a whole barrier, a harder search from another seed moved that by a mean 0.04 eV (3%), and lowered no highest saddle by over 0.05 eV, but in two it found only a barrier 0.3 or 0.5 eV (5 or 48%) higher. Of eight with a partial or stray path, it lowered one by 1.05 eV (75% of those barriers' mean). Of 11 with no barrier, it gave a saddle in one. ", "Energies are electronic ones, extrapolated to no smearing, with no zero-point, thermal or entropy terms and no spin–orbit coupling. They hold for this slab and coverage, and the slab's size wasn't varied for this case.", "Only this bond was searched, so the etchant may react more easily at another. "], "doubts": ["Some of these results are doubtful; see the notes after them."], "reacting_bonds": {"mechanism_searched": "A search for the cleavage of just this bond found no path from the whole etchant and surface. So this one asked only for one I–I bond's parting beside it, and the equation tells what followed.", "how_the_search_began": "side on", "bonds_to_break": ["I85–I86"], "pairs_that_the_search_drew_together": ["Si49–I85", "Si46–I86"], "bonds_free_to_break_or_stay": ["Si49–Si46"]}, "outcome": "Two saddles were found on the path.", "values": [{"quantity": "barrier", "definition": "The energy of saddle 2 less that of the adsorbed complex. It's the path's largest rise from a minimum to a later saddle. The path itself starts 0.08 eV above the latter, and no barrier between those two was calculated.", "eV": {"r²SCAN+rVV10": 1.36, "HSE06-D3(BJ)": 1.4, "rev-vdW-DF2": 1.31, "RPBE": 1.69, "r²SCAN+rVV10 on a finer k-mesh": 1.35}}, {"quantity": "saddle's energy from the gas", "definition": "The energy of saddle 2 less that of the reactants apart. It's negative where the saddle lies below the gas's level.", "eV": {"r²SCAN+rVV10": 0.93, "HSE06-D3(BJ)": 0.85, "rev-vdW-DF2": 0.81, "RPBE": 1.67, "r²SCAN+rVV10 on a finer k-mesh": 0.92}}, {"quantity": "reverse barrier", "definition": "The energy of saddle 2 less that of the path's end. It's the largest such rise on the way back from the path's end. Each method takes its own largest such value, among the sound states that it calculated, so in HSE06-D3(BJ) it's from the path's end to saddle 1.", "eV": {"r²SCAN+rVV10": 0.15, "HSE06-D3(BJ)": 0.23, "rev-vdW-DF2": 0.13, "RPBE": 0.11, "r²SCAN+rVV10 on a finer k-mesh": 0.14}}, {"quantity": "adsorption energy", "definition": "The energy of the adsorbed complex less that of the reactants apart. It's negative where the gas binds, before it reacts. Only places near the reacting sites were searched.", "eV": {"r²SCAN+rVV10": -0.43, "HSE06-D3(BJ)": -0.55, "rev-vdW-DF2": -0.5, "RPBE": -0.02, "r²SCAN+rVV10 on a finer k-mesh": -0.43}}, {"quantity": "reaction energy", "definition": "The energy of the path's end less that of the reactants apart. It's negative where the step releases energy. The product is the minimum in which this path ends, and may not be the lowest.", "eV": {"r²SCAN+rVV10": 0.78, "HSE06-D3(BJ)": 0.63, "rev-vdW-DF2": 0.68, "RPBE": 1.56, "r²SCAN+rVV10 on a finer k-mesh": 0.78}}], "states": {"about": "All of these are r²SCAN+rVV10's, unless a key names another method. An atom's number is its place in the cell, and a bonded neighbour is any atom within about 1.3 times the sum of the covalent radii, which at a saddle can be a mere contact. Energies count from the surface before the step, with any arriving gas far away. An imaginary wavenumber is from DFT's curvature along a direction that the optimiser's model gave, so its size is roughly a lower limit. Stiff vibrations are the harmonic ones above 1300 cm⁻¹, of the atoms around the reacting bonds alone. A slab's gap and edges are those of the whole thin slab at its k-points, surface states and underside included, so they aren't the material's own. Those points omit Γ, so they can overstate even the slab's gap, and serve only to compare states. Where a molecule has no bound empty level, its LUMO is a state of its box. The dipole is the whole cell's, and is positive where its positive end is on top. Bader's charges are left out where their basins were doubtful, and on a slab with covalent bonds between like atoms, where their signs can mislead. Hirshfeld's are on another scale, and are usually several times smaller. ", "in_order": [{"state": "the surface before the step", "is": "a minimum", "lengths_Å": {"Si49–Si46": 2.36}, "stiff_vibrations_per_cm": [2155, 2156], "bonded_neighbours_Å": {"Si46": "Si37 2.35, Si39 2.36, Si49 2.36, Si28 2.37", "Si49": "Si56 2.34, Si58 2.34, Si46 2.36, I84 2.49"}, "hirshfeld_charges_e": {"Si46": 0.0, "Si49": 0.06}, "gap_eV": {"r²SCAN+rVV10": 2.07, "HSE06-D3(BJ)": 2.5}, "band_edges_from_the_vacuum_eV": {"r²SCAN+rVV10": {"highest_filled": -5.46, "lowest_empty": -3.39}, "HSE06-D3(BJ)": {"highest_filled": -5.71, "lowest_empty": -3.2}}, "dipole_e_Å": -0.11}, {"state": "the arriving gas", "is": "a molecule of I₂", "lengths_Å": {"I85–I86": 2.67}, "bonded_neighbours_Å": {"I85": "I86 2.67", "I86": "I85 2.67"}, "hirshfeld_charges_e": {"I85": 0.0, "I86": 0.0}, "homo_lumo_gap_eV": {"r²SCAN+rVV10": 2.16, "HSE06-D3(BJ)": 2.98}}, {"state": "the adsorbed complex", "is": "a minimum off the path, the lowest that was found with the gas whole, which may lie at another site", "energy_eV": -0.43, "lengths_Å": {"I85–I86": 2.72, "I85–I84": 3.39, "I85–H81": 3.21}, "stiff_vibrations_per_cm": [2173, 2174], "bonded_neighbours_Å": {"H81": "Si58 1.49", "I84": "Si49 2.52", "I85": "I86 2.72", "I86": "I85 2.72"}, "hirshfeld_charges_e": {"H81": -0.07, "I84": 0.05, "I85": 0.01, "I86": -0.05}, "gap_eV": {"r²SCAN+rVV10": 1.71, "HSE06-D3(BJ)": 2.22}, "dipole_e_Å": -0.37}, {"state": "the path's start", "is": "a minimum", "energy_eV": -0.35, "lengths_Å": {"I85–I86": 2.71, "Si49–I85": 7.72, "Si46–I86": 6.39, "Si49–Si46": 2.36}}, {"state": "saddle 1", "is": "a saddle", "energy_eV": 0.92, "lengths_Å": {"I85–I86": 2.98, "Si49–I85": 7.11, "Si46–I86": 5.59, "Si49–Si46": 2.36}, "imaginary_wavenumber_per_cm": 229, "stiff_vibrations_per_cm": [2160, 2161], "bonded_neighbours_Å": {"Si46": "Si37 2.35, Si39 2.36, Si49 2.36, Si28 2.37", "Si49": "Si58 2.33, Si56 2.34, Si46 2.36, I84 2.47", "I85": "I86 2.98", "I86": "Si55 2.62, I85 2.98"}, "hirshfeld_charges_e": {"Si46": 0.0, "Si49": 0.05, "I85": -0.25, "I86": 0.05}, "gap_eV": {"r²SCAN+rVV10": 1.38, "HSE06-D3(BJ)": 1.7}, "dipole_e_Å": -0.92, "other_bonds_since_the_reactants": "Si50–H78 and Si55–I86 formed"}, {"state": "intermediate 1", "is": "a minimum", "energy_eV": 0.83, "lengths_Å": {"I85–I86": 3.1, "Si49–I85": 6.97, "Si46–I86": 5.49, "Si49–Si46": 2.36}, "other_bonds_since_the_reactants": "Si50–H78 and Si55–I86 formed, and Si50–Si55 parted"}, {"state": "saddle 2", "is": "a saddle", "energy_eV": 0.93, "lengths_Å": {"I85–I86": 3.21, "Si49–I85": 5.14, "Si46–I86": 4.94, "Si49–Si46": 2.38}, "stiff_vibrations_per_cm": [2167, 2180], "bonded_neighbours_Å": {"Si46": "Si39 2.36, Si37 2.36, Si49 2.38, Si28 2.39", "Si49": "Si58 2.33, Si56 2.35, Si46 2.38, I84 2.47", "I85": "I86 3.21", "I86": "Si55 2.46, I85 3.21"}, "hirshfeld_charges_e": {"Si46": 0.0, "Si49": 0.06, "I85": -0.35, "I86": 0.08}, "gap_eV": {"r²SCAN+rVV10": 1.0, "HSE06-D3(BJ)": 1.33}, "dipole_e_Å": -1.06, "other_bonds_since_the_reactants": "Si50–H78 and Si55–I86 formed, and Si50–Si55 parted"}, {"state": "the path's end", "is": "a minimum", "energy_eV": 0.78, "lengths_Å": {"I85–I86": 4.47, "Si49–I85": 5.05, "Si46–I86": 5.19, "Si49–Si46": 2.36}, "stiff_vibrations_per_cm": [2155, 2176], "bonded_neighbours_Å": {"Si46": "Si39 2.36, Si37 2.36, Si49 2.36, Si28 2.39", "Si49": "Si58 2.32, Si56 2.34, Si46 2.36, I84 2.48", "I85": "Si53 2.78", "I86": "Si55 2.43"}, "hirshfeld_charges_e": {"Si46": 0.0, "Si49": 0.05, "I85": -0.26, "I86": 0.08}, "gap_eV": {"r²SCAN+rVV10": 1.13, "HSE06-D3(BJ)": 1.56}, "dipole_e_Å": -0.63, "other_bonds_since_the_reactants": "Si50–H78, Si53–I85 and Si55–I86 formed, and Si50–Si55 parted"}]}, "structures": {"about": "Positions in Å of the reacting groups and the atoms that hold them, with the vacuum along +z. The minima and saddles are r²SCAN+rVV10's. The slab is periodic in its plane, so two bonded atoms may be printed a cell apart.", "the path's start": "Si28 5.77 4.08 11.07; Si37 3.84 1.35 12.97; Si39 7.70 1.35 12.98; Si46 5.76 2.70 13.00; Si49 5.75 4.17 14.84; Si53 1.91 4.09 14.86; Si55 3.84 -0.04 14.86; Si56 3.81 5.46 14.86; Si58 7.70 5.46 14.86; I84 5.83 3.06 17.10; I85 0.59 1.22 19.77; I86 2.92 2.08 18.68", "saddle 1": "Si28 5.76 4.05 11.07; Si37 3.86 1.37 13.04; Si39 7.71 1.36 12.99; Si46 5.79 2.72 13.03; Si49 5.79 4.20 14.87; Si53 1.90 4.16 14.89; Si55 3.60 0.10 15.02; Si56 3.83 5.48 14.87; Si58 7.72 5.49 14.84; I84 5.96 3.09 17.07; I85 0.54 2.00 19.14; I86 2.66 0.96 17.31", "the path's end": "Si28 5.76 4.05 11.08; Si37 3.75 1.50 13.01; Si39 7.70 1.36 12.99; Si46 5.77 2.72 13.06; Si49 5.81 4.21 14.90; Si53 1.87 4.24 15.31; Si55 3.44 0.12 14.92; Si56 3.85 5.47 14.97; Si58 7.74 5.50 14.81; I84 6.25 3.27 17.15; I85 1.89 5.02 17.98; I86 3.31 0.85 17.23"}, "notes_on_the_results": {"doubts": ["By intermediate 1, Si50–Si55 parted too. The search didn't ask for that, and the energies include it.", "Another proposed path, which might be lower, came to nothing in DFT. The etchant had already reacted where the path began."]}, "run_times": ["r²SCAN+rVV10 relaxation in VASP, with the learned potential PET-MAD choosing the steps (84 atoms): 500 s on 16 vCPUs (AMD EPYC).", "r²SCAN+rVV10 single point in VASP, after a rough start in RPBE, 22 runs (84 to 86 atoms): 209 to 4,763 s each on 32 vCPUs (AMD EPYC, Intel Xeon).", "search for the step's paths with the learned potential PET-MAD and D3(BJ), 2 runs (86 atoms): 2,358 to 5,534 s each on 16 vCPUs (AMD EPYC, Intel Xeon).", "starts for a second search with the learned potential PET-MAD and D3(BJ), 2 runs (86 atoms): 232 to 322 s each on 8 vCPUs (AMD EPYC).", "searches for saddles and their ends with a learned potential, and not DFT, 2 runs (86 atoms): 38 to 324 s each on one shared H100.", "search for the lowest product with the learned potential PET-MAD and D3(BJ) (86 atoms): 186 s on 16 vCPUs (AMD EPYC).", "r²SCAN+rVV10 relaxation in VASP, with the learned potential PET-MAD choosing the steps, 8 runs (84 to 86 atoms): 265 to 597 s each on 32 vCPUs (AMD EPYC).", "r²SCAN+rVV10 relaxation of a molecule in VASP, with the learned potential PET-MAD choosing the steps (2 atoms): 155 s on 8 vCPUs (AMD EPYC).", "r²SCAN+rVV10 single point of a molecule in VASP, after a rough start in RPBE, 2 runs (2 atoms): 251 to 278 s each on 8 vCPUs (AMD EPYC, Intel Xeon).", "rev-vdW-DF2 single point of a molecule in VASP, after a rough start in RPBE (2 atoms): 282 s on 8 vCPUs (AMD EPYC).", "RPBE single point of a molecule in VASP, after a rough start in RPBE (2 atoms): 59 s on 8 vCPUs (Intel Xeon).", "HSE06-D3(BJ) single point of a molecule in VASP, after a rough start in RPBE (2 atoms): 81 s on 8 vCPUs (Intel Xeon).", "rev-vdW-DF2 single point in VASP, after a rough start in RPBE, 8 runs (84 to 86 atoms): 296 to 935 s each on 16 vCPUs (AMD EPYC, Intel Xeon).", "RPBE single point in VASP, after a rough start in RPBE, 8 runs (84 to 86 atoms): 153 to 652 s each on 16 vCPUs (AMD EPYC, Intel Xeon).", "HSE06-D3(BJ) single point in VASP, after a rough start in RPBE, 8 runs (84 to 86 atoms): 1,072 to 11,252 s each on 32 vCPUs (AMD EPYC).", "r²SCAN+rVV10 force constants by finite differences in VASP, 7 runs (84 to 86 atoms): 4,452 to 8,576 s each on 32 vCPUs (AMD EPYC).", "r²SCAN+rVV10 force constants by finite differences in VASP (2 atoms): 332 s on 8 vCPUs (AMD EPYC).", "r²SCAN+rVV10 search for saddles and their ends in VASP, with the learned potential PET-MAD choosing the steps (86 atoms): 19,392 s on 32 vCPUs (AMD EPYC).", "search for open lines to the bond with the learned potential PET-MAD and D3(BJ) (86 atoms): 303 s on 16 vCPUs (AMD EPYC).", "search for an intact product with the learned potential PET-MAD and D3(BJ) (86 atoms): 503 s on 16 vCPUs (AMD EPYC)."]}